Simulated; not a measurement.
{"formula": "PtCu3", "space_group": "Pm-3m", "property": "phonon-limited electrical resistivity", "method": {"name": "Harmonic phonons and their coupling to the electrons by linear response in PBEsol, with spin–orbit coupling, and then the Boltzmann equation, whose result our own script scales to the converged plasma energy", "program": "dft", "known_error": "In our tests on 16 heavy metals it gave 0.6 to 1.3 times the measured resistivities, and typically 0.85 times."}, "notes": ["The mesh of phonons stands for a supercell 13 Å wide. The electrons' smearing of 0.4 eV, with which the phonons were calculated, can hide a weak charge-density wave. For the sums over the Fermi surface, the phonons and their coupling were interpolated onto a much denser mesh.", "The wire is a square one along an edge of the cubic cell, whose walls scatter every electron diffusely. Wires in other directions may differ: in our two tests on cubic metals, they gave up to 7% more in NiAl, and about twice as much in ReO₃.", "In our tests on 19 superconductors, which were without spin–orbit coupling, λ in PBEsol missed the value inferred from experiment by a factor of 1.4 on average.", "It's in PBEsol since the DFT code's linear response in r²SCAN doesn't take spin–orbit coupling."], "caution": "Some of these results are doubtful; see the notes after them.", "values": {"resistivity_300K_microohm_cm": 4.3, "resistivity_rise_300K_percent_per_K": 0.36, "resistivity_77K_microohm_cm": 0.7, "resistivity_of_8nm_wire_along_best_of_three_axes_300K_microohm_cm": 14, "current_weighted_mean_free_path_300K_nm": 24, "drude_lifetime_300K_fs": 29, "electronic_thermal_conductivity_by_wiedemann_franz_300K_W_per_m_K": 170, "plasma_energy_eV": 6.3, "root_mean_square_fermi_speed_1e6_m_per_s": 0.58, "states_of_both_spins_at_fermi_level_per_eV_per_atom": 0.55, "electron_phonon_coupling_lambda": 0.17, "transport_electron_phonon_coupling": 0.17, "phonon_energy_below_which_half_of_the_transport_coupling_lies_meV": 16, "phonon_energy_below_which_half_of_the_resistivity_at_77K_lies_meV": 13}, "measured": ["Measured: resistivity 2.7 μΩ cm (298 K, ordered, phonon part only).", "Measured: resistivity 2.7 μΩ cm (ordered L1_2, 298 K, phonon part only, residual resistivity subtracted)."], "structure": {"cell": {"a": 3.684}, "sites": [["Pt", "1a", 0, 0, 0], ["Cu", "3c", 0, 0.5, 0.5]], "relaxed_in": "r²SCAN", "starting_structure": "a calculated one from the Materials Project"}, "ground_state": {"method": "r²SCAN", "program": "dft", "energy_above_hull_meV_per_atom": 0, "magnetic_order": "none"}, "notes_on_the_results": {"notes": ["The values aren't for the structure given, but for the one to which it relaxes again in PBEsol without spin–orbit coupling, where its volume is 1.4% smaller.", "The density of states is averaged over much less than 0.1 eV, and a mean over that range differs from it.", "In μΩ cm, the resistivity is 1207 times the transport coupling, λ_tr, over the square of the plasma energy in eV, times 0.96 for how fully 300 K excites the phonons, and times 0.86 for the rest: the current favours the states that scatter least, and the bands change within kT of the Fermi level. The rise with temperature and the value at 77 K are by Ziman's formula, which at 77 K lay 10 to 80% above the full Boltzmann equation in our tests.", "The mean free path isn't scaled to the converged plasma energy, and its convergence with the mesh for the Fermi surface wasn't checked. With an eighth of the points on the mesh for the Fermi surface, the resistivity comes out 2% higher, and the wire's differs by under 1%. The density of states on the mesh for the Fermi surface is 4% above the converged one, so λ is probably about as much too high. The figure that is given for the states at the Fermi level is the converged one, and not the mesh's. There were 2 runs, in which the phonons' mesh, the k-points and the Fermi surface's mesh stood for supercells of the following widths. At 13, 38 and 102 Å, the Fermi surface wasn't well resolved, and λ was 0.18. The run at 13, 38 and 140 Å gave this result. The phonons' own mesh wasn't refined."]}, "run_times": {"this_property": ["PBEsol single point (4 atoms, 256 k-points): 3 s on 4 vCPUs (Intel Xeon 6975P-C).", "PBEsol relaxation, 2 runs (4 atoms, 5 steps): 5 s (686 k-points) and 19 s (4,394 k-points) on 4 vCPUs (Intel Xeon).", "PBEsol+SOC DFPT electron–phonon coupling with its ground state, Boltzmann resistivity and Eliashberg equations, 2 runs (4 atoms, 864 k-points, 32-point q-mesh): 18 min (16,384-point fine k- and q-mesh) and 22 min (42,592-point fine k- and q-mesh) on 60 vCPUs (AMD EPYC).", "Together these used 40 vCPU-hours."]}}